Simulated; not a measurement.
{"property": "hyperfine couplings of a paramagnetic defect, as ESR and ENDOR would see them", "host": "polar orthorhombic HfO₂", "formula": "HfO2", "defect": "Sr on a site of Hf next to Zr on a site of Hf", "symbol": "Sr_Hf–Zr_Hf", "charge": -1, "spin_S": "1/2", "method": "Every coupling is calculated by DFT, and not measured, in the plane-wave PAW program VASP 6.6.1 (a patched build), with the tensors as in Szász, Hornos, Marsman and Gali (Phys. Rev. B 88, 075202). Each is under its method's name: the screened hybrid HSE06; DD-PBE0, an unscreened hybrid with a share of 1/ε∞ = 0.212 of exact exchange (with ε∞ from r²SCAN in our DFT code); the meta-GGA r²SCAN; or the GGA PBEsol. With less exact exchange a trapped carrier tends to spread further. The cell has 144 sites, on r²SCAN's lattice from our DFT code, with the Γ point alone, a cutoff of 400 eV and the PAW files Hf_sv, O, Sr_sv_GW and Zr_sv_GW. The starting structure and the spin came from an earlier search over sites, shapes and spins, in r²SCAN and HSE06 in our DFT code. HSE06 relaxed it at that spin, aiming at forces under 0.05 eV/Å. Each method was then made self-consistent at that one structure and spin, from HSE06's orbitals. The contact term includes VASP's perturbative term for the core's polarisation at O, which VASP finds with a GGA's potential in every method. It leaves out the frozen core's polarisation at Hf, Sr and Zr. No quadrupole coupling is given for Hf, as the field gradient there depends too much on the PAW file or on spin–orbit coupling. The calculation is scalar-relativistic, with no spin–orbit coupling, and so has no g shift and no orbital term. It has no vibrations either. Nuclear spins, moments and abundances are from EasySpin's table, after Stone (IAEA INDC(NDS)-0658 and 0650).", "lab_check": "For nuclei other than transition-metal guests' own, the method passed its check against 73 measured couplings of 45 centres: HSE06's median error in a coupling's size was 7%, with 65 within 30%. DD-PBE0's was 7%, r²SCAN's 10% and PBEsol's 19%. HSE06's median error in 16 measured quadrupole couplings' sizes was 8%, and 58 of 71 centres had the point group of their source's model. Signs weren't checked, and many of the measured values were read from abstracts or from others' tables. Another 8 measured centres have no finished calculation.", "known_error": "In tests in HSE06 on a few centres, the largest coupling of the atom with the most spin changed by up to 7% in a cell twice as large (5 centres, in SiC, AlN, Si₃N₄ and HfO₂), by up to 3% with a higher cutoff and finer grids (9 centres), and by under 1% when relaxed further (10). In the first two of those tests, weaker couplings changed by up to 11% and 6%. All of those were at the Γ point. For five more centres in smaller cells of InGaZnO₄, In₂O₃ and ZnO, three of them at a mean-value point, the higher cutoff and finer grids changed none by over 4%. In narrower gaps the spin reaches further, and the errors are larger: for Se⁺ in Si, in PBEsol, 512 sites on a mesh changed the nearest Si's coupling by about 20%, and a weaker one by over a factor of two. Each PAW file was tested on a few small radicals or free ions, against all-electron X2C in PySCF in the same functional, with the coupling's operator by our own code. Each isotope below has VASP's error in a for the worst test with s-like spin, and for the worst with pure p or d spin, whose a comes from polarisation alone, where there was such a test. Those errors are percentages of the all-electron HSE06 value, and a positive one lies on the side away from zero. With p or d spin, much of r²SCAN's and PBEsol's difference from HSE06 in a is this error in the core's treatment, so b and the atoms' spins compare the functionals more fairly. The field gradients weren't tested in that way. Quadrupole couplings of B, Zn, Ga, Ge and In may be somewhat off. Searching 61 defects again, with three times the random moves, found a lower state at 7 of their 183 stable charges (4%).", "definitions": "Couplings are for H = S·A·I, with the state's whole spin S, and include the sign of the isotope's magnetic moment. The isotropic part a is the contact term. The axial part b is half of the dipolar principal value of largest size, so an axial tensor has a + 2b along its axis and a − b across it. At g = 2, 28.0 MHz splits a line by 1 mT. Vzz is the electric field gradient's principal value of largest size, and η is |Vxx − Vyy|/|Vzz|. In the methods other than HSE06, b and Vzz are from the principal values whose axes lie nearest to HSE06's. An atom's spin is the net spin, in electrons, of all the space that is nearer to it than to any other atom, so a vacancy's is shared among its neighbours. The parts by angular momentum are those within its PAW sphere, which misses much of a diffuse orbital and can take in some of a neighbour's. Places are in Å from the defect's middle. They and the axes are in the Cartesian frame of the primitive cell below. A small v is a vacancy.", "notes": ["In the search this charge was never the lowest, at any Fermi level in the gap, so it would be seen only out of equilibrium, as after light or irradiation.", "A small a of Zr is rough, and wasn't used in finding the point group. The couplings were calculated with VASP's fine grid doubled. ", "In the search for starts this host's cell held electrons even around isovalent Zr, so a weakly held electron may be partly the host's own."], "structure_in_HSE06": {"in_words": "One Sr lies on a 7-fold site of Hf, with 8 O at 2.31 to 3.06 Å. One Zr lies on a 7-fold site of Hf, with 7 O at 1.95 to 2.32 Å. Those two atoms are 3.76 Å apart.", "atoms_as_element_x_y_z_spin": ["Sr -1.37 -1.29 0.02 0.02", "Zr 1.37 1.29 -0.02 0.00", "O 0.61 -0.30 -0.86 0.00", "O 2.42 2.67 -1.28 0.00", "O -0.06 2.27 1.26 0.00", "O 1.90 0.28 1.81 0.00", "O 3.18 0.33 -0.70 0.00", "O 2.60 2.68 1.28 0.00", "O -2.82 -2.49 1.37 0.00", "O -0.24 2.33 -1.32 0.00", "O -2.20 0.75 -0.76 0.60", "O -0.68 -0.35 2.14 0.00", "O -2.98 -2.51 -1.36 0.00", "O 0.00 -2.82 1.35 0.01", "O -0.09 -2.88 -1.35 0.00", "O -2.85 2.66 -1.24 0.35"]}, "spin_on_all_atoms_by_element": {"HSE06": {"Hf": -0.02, "O": 1.0, "Sr": 0.02, "Zr": 0.0}, "DD-PBE0": {"Hf": -0.02, "O": 1.0, "Sr": 0.02, "Zr": 0.0}, "r²SCAN": {"Hf": -0.02, "O": 1.0, "Sr": 0.02, "Zr": 0.0}, "PBEsol": {"Hf": -0.01, "O": 0.99, "Sr": 0.02, "Zr": 0.0}}, "isotopes": {"⁸⁷Sr": {"I": "9/2", "γ/2π_MHz/T": -1.851, "Q_barn": 0.305, "natural_abundance_percent": 7.0, "tests_on_radicals": {"with s-like spin": {"all_electron_a_in_HSE06_MHz": -405, "VASP's_error_percent": {"HSE06": -2, "r²SCAN": 24, "PBEsol": -1}}, "VASP's_error_in_b_in_HSE06_percent": 8}}, "⁹¹Zr": {"I": "5/2", "γ/2π_MHz/T": -3.975, "Q_barn": -0.176, "natural_abundance_percent": 11.22, "tests_on_radicals": {"with pure d spin": {"all_electron_a_in_HSE06_MHz": 241, "VASP's_error_percent": {"HSE06": 16, "r²SCAN": 58}}, "with s-like spin": {"all_electron_a_in_HSE06_MHz": -255, "VASP's_error_percent": {"HSE06": -12, "r²SCAN": -9, "PBEsol": -10}}, "VASP's_error_in_b_in_HSE06_percent": 0}}, "¹⁷O": {"I": "5/2", "γ/2π_MHz/T": -5.774, "Q_barn": -0.0256, "natural_abundance_percent": 0.038, "tests_on_radicals": {"with s-like spin": {"all_electron_a_in_HSE06_MHz": -275, "VASP's_error_percent": {"HSE06": 3, "r²SCAN": 15, "PBEsol": 6}}, "with pure p spin": {"all_electron_a_in_HSE06_MHz": -58.8, "VASP's_error_percent": {"HSE06": 5, "r²SCAN": 69, "PBEsol": 19}}, "VASP's_error_in_b_in_HSE06_percent": 2}}, "¹⁷⁷Hf": {"I": "7/2", "γ/2π_MHz/T": 1.728, "Q_barn": 3.37, "natural_abundance_percent": 18.6, "tests_on_radicals": {"with pure d spin": "none", "with s-like spin": {"all_electron_a_in_HSE06_MHz": 511, "VASP's_error_percent": {"HSE06": 10, "r²SCAN": 10, "PBEsol": 12}}, "VASP's_error_in_b_in_HSE06_percent": -7}}}, "about_the_shells": "No symmetry was imposed on the runs. The approximate point group has those of the crystal's operations that keep the nearby atoms within 0.07 Å (0.2 Å in a flexible network, if its bonds match), and the main spins and their couplings within 15%, in HSE06 or on a mesh if one was run. Spins and tensors are averaged over it, since the supercell and its k-point often have less symmetry than the defect. Where they split like nuclei by more than that, the group found is too low. A shell is the nuclei of one element that lie about as far from the defect's middle and whose principal values match within about 5% of the largest, by symmetry or by chance. Its values are their mean, and its place, neighbours and axis are those of one of them. Only the defect's own atoms, those with the most spin and the most strongly coupled are given, and none that lies nearly as close to the defect's image in the next cell. The values are for one frozen structure, whose spin can be gathered on fewer atoms than ESR finds. A real centre that hops or tunnels between like distortions shows their average, and one on another of the host's sites may differ.", "approximate_point_group": "C1", "shells": [{"nucleus": "⁸⁷Sr", "count": 1, "role": "the defect's own", "place_Å": "-1.37 -1.29 0.02", "from_the_nearest_atom_with_the_most_spin_Å": 2.33, "neighbours": "8 O at 2.31 to 3.06 Å", "spin_on_each_atom": {"HSE06": 0.022, "DD-PBE0": 0.022, "r²SCAN": 0.021, "PBEsol": 0.021}, "spin_in_its_sphere_in_HSE06": {"s": 0.007, "p": 0.013, "d": 0.013, "f": 0.003}, "isotropic_a_MHz": {"HSE06": -19.1, "DD-PBE0": -18.7, "r²SCAN": -23.9, "PBEsol": -13.7}, "axial_b_MHz": {"HSE06": -7.09, "DD-PBE0": -7.09, "r²SCAN": -7.2, "PBEsol": -7.09}, "principal_values_in_HSE06_MHz": [-33.3, -12.1, -12.0], "axis_of_b_in_HSE06": "-0.40 0.84 -0.37", "quadrupole_coupling_eQVzz/h_MHz": {"HSE06": -57.3, "DD-PBE0": -57.0, "r²SCAN": -57.3, "PBEsol": -53.7}, "η_in_HSE06": 0.74}, {"nucleus": "⁹¹Zr", "count": 1, "role": "the defect's own", "place_Å": "1.37 1.29 -0.02", "from_the_nearest_atom_with_the_most_spin_Å": 3.68, "neighbours": "7 O at 1.95 to 2.32 Å", "spin_on_each_atom": {"HSE06": 0.0, "DD-PBE0": 0.0, "r²SCAN": 0.0, "PBEsol": 0.0}, "isotropic_a_MHz": {"HSE06": 0.08, "DD-PBE0": 0.08, "r²SCAN": 0.18, "PBEsol": 0.18}, "axial_b_MHz": {"HSE06": -0.1, "DD-PBE0": -0.1, "r²SCAN": -0.1, "PBEsol": -0.08}, "principal_values_in_HSE06_MHz": [0.2, 0.16, -0.12], "axis_of_b_in_HSE06": "0.97 0.10 0.20", "quadrupole_coupling_eQVzz/h_MHz": {"HSE06": 35.0, "DD-PBE0": 35.0, "r²SCAN": 34.6, "PBEsol": 35.0}, "η_in_HSE06": 0.4}, {"nucleus": "¹⁷O", "count": 1, "role": "the one with the most spin in HSE06", "place_Å": "-2.20 0.75 -0.76", "neighbours": "1 O at 2.08 Å, 2 Hf at 2.08 Å and 1 Sr at 2.33 Å", "spin_on_each_atom": {"HSE06": 0.6, "DD-PBE0": 0.589, "r²SCAN": 0.56, "PBEsol": 0.496}, "spin_in_its_sphere_in_HSE06": {"s": 0.011, "p": 0.514}, "isotropic_a_MHz": {"HSE06": -54.4, "DD-PBE0": -50.6, "r²SCAN": -84.3, "PBEsol": -34.9}, "core's_part_of_a_in_HSE06_MHz": 83.3, "axial_b_MHz": {"HSE06": -97.3, "DD-PBE0": -95.6, "r²SCAN": -91.5, "PBEsol": -78.5}, "principal_values_in_HSE06_MHz": [-249, 43.4, 42.3], "axis_of_b_in_HSE06": "-0.21 0.96 -0.18", "quadrupole_coupling_eQVzz/h_MHz": {"HSE06": -10.1, "DD-PBE0": -9.83, "r²SCAN": -9.05, "PBEsol": -7.53}, "η_in_HSE06": 0.39}, {"nucleus": "¹⁷O", "count": 1, "place_Å": "-2.85 2.66 -1.24", "from_the_nearest_atom_with_the_most_spin_Å": 2.08, "neighbours": "1 O at 2.08 Å and 4 Hf at 2.18 to 2.32 Å", "spin_on_each_atom": {"HSE06": 0.351, "DD-PBE0": 0.353, "r²SCAN": 0.347, "PBEsol": 0.337}, "spin_in_its_sphere_in_HSE06": {"s": 0.011, "p": 0.303}, "isotropic_a_MHz": {"HSE06": -75.3, "DD-PBE0": -71.5, "r²SCAN": -87.3, "PBEsol": -52.0}, "core's_part_of_a_in_HSE06_MHz": 49.5, "axial_b_MHz": {"HSE06": -58.1, "DD-PBE0": -58.4, "r²SCAN": -57.5, "PBEsol": -53.7}, "principal_values_in_HSE06_MHz": [-192, -17.4, -17.0], "axis_of_b_in_HSE06": "-0.34 0.93 -0.14", "quadrupole_coupling_eQVzz/h_MHz": {"HSE06": -5.44, "DD-PBE0": -5.48, "r²SCAN": -5.29, "PBEsol": -4.93}, "η_in_HSE06": 0.29}, {"nucleus": "¹⁷⁷Hf", "count": 1, "place_Å": "-4.02 1.32 0.07", "from_the_nearest_atom_with_the_most_spin_Å": 2.08, "neighbours": "7 O at 2.02 to 2.25 Å", "spin_on_each_atom": {"HSE06": -0.013, "DD-PBE0": -0.013, "r²SCAN": -0.012, "PBEsol": -0.009}, "spin_in_its_sphere_in_HSE06": {"s": -0.001, "p": -0.001, "d": -0.013}, "isotropic_a_MHz": {"HSE06": -25.6, "DD-PBE0": -24.4, "r²SCAN": -22.6, "PBEsol": -18.2}, "axial_b_MHz": {"HSE06": -0.82, "DD-PBE0": -0.81, "r²SCAN": -0.79, "PBEsol": -0.72}, "principal_values_in_HSE06_MHz": [-27.2, -25.6, -24.0]}, {"nucleus": "¹⁷⁷Hf", "count": 1, "place_Å": "-1.57 1.34 -2.66", "from_the_nearest_atom_with_the_most_spin_Å": 2.08, "neighbours": "7 O at 2.01 to 2.32 Å", "spin_on_each_atom": {"HSE06": -0.012, "DD-PBE0": -0.011, "r²SCAN": -0.011, "PBEsol": -0.007}, "spin_in_its_sphere_in_HSE06": {"s": -0.001, "p": -0.001, "d": -0.011}, "isotropic_a_MHz": {"HSE06": -24.6, "DD-PBE0": -23.5, "r²SCAN": -21.4, "PBEsol": -16.9}, "axial_b_MHz": {"HSE06": -0.95, "DD-PBE0": -0.92, "r²SCAN": -0.85, "PBEsol": -0.73}, "principal_values_in_HSE06_MHz": [-26.5, -24.0, -23.3], "axis_of_b_in_HSE06": "0.72 -0.41 -0.56"}, {"nucleus": "¹⁷⁷Hf", "count": 1, "place_Å": "-4.28 3.66 -2.54", "from_the_nearest_atom_with_the_most_spin_Å": 4.0, "neighbours": "7 O at 2.03 to 2.27 Å", "spin_on_each_atom": {"HSE06": 0.008, "DD-PBE0": 0.009, "r²SCAN": 0.008, "PBEsol": 0.009}, "spin_in_its_sphere_in_HSE06": {"p": 0.002, "d": 0.004}, "isotropic_a_MHz": {"HSE06": 16.8, "DD-PBE0": 16.7, "r²SCAN": 14.4, "PBEsol": 10.5}, "axial_b_MHz": {"HSE06": 4.79, "DD-PBE0": 4.91, "r²SCAN": 5.01, "PBEsol": 5.43}, "principal_values_in_HSE06_MHz": [26.3, 12.1, 11.9], "axis_of_b_in_HSE06": "0.78 -0.27 0.57"}, {"nucleus": "¹⁷⁷Hf", "count": 1, "place_Å": "-1.26 3.62 0.02", "from_the_nearest_atom_with_the_most_spin_Å": 3.12, "neighbours": "7 O at 2.03 to 2.25 Å", "spin_on_each_atom": {"HSE06": -0.004, "DD-PBE0": -0.004, "r²SCAN": -0.004, "PBEsol": -0.004}, "spin_in_its_sphere_in_HSE06": {"d": -0.004}, "isotropic_a_MHz": {"HSE06": -5.96, "DD-PBE0": -5.87, "r²SCAN": -6.42, "PBEsol": -6.0}, "axial_b_MHz": {"HSE06": -0.26, "DD-PBE0": -0.26, "r²SCAN": -0.29, "PBEsol": -0.24}, "principal_values_in_HSE06_MHz": [-6.48, -5.74, -5.67], "axis_of_b_in_HSE06": "0.66 0.26 0.70"}], "agreement_between_methods": {"about": "Each is against HSE06. The overlap is 1 − Σ|s − s′|/Σ(|s| + |s′|) over all atoms, and is 1 where their spins are the same. The counts and the mean are over the shells above that have a principal value of 5 MHz or more in HSE06, and the mean is of the changes' sizes, in the principal value whose axis lies nearest to that of HSE06's largest. DD-PBE0 has nearly HSE06's share of exact exchange in this host, so their agreement is little test.", "DD-PBE0": {"overlap_of_the_atoms'_spins": 0.99, "shells_with_the_same_sign_of_a": "7 of 7", "same_strongest_shell": true, "mean_change_in_the_largest_principal_value_percent": 2}, "r²SCAN": {"overlap_of_the_atoms'_spins": 0.96, "shells_with_the_same_sign_of_a": "7 of 7", "same_strongest_shell": true, "mean_change_in_the_largest_principal_value_percent": 10}, "PBEsol": {"overlap_of_the_atoms'_spins": 0.89, "shells_with_the_same_sign_of_a": "7 of 7", "same_strongest_shell": true, "mean_change_in_the_largest_principal_value_percent": 19}}, "host_crystal": {"space_group": "Pca2_1", "primitive_cell_Å": ["0.0000 5.0301 0.0000", "0.0000 0.0000 5.0588", "5.2461 0.0000 0.0000"], "supercell_matrix": [[-2, 1, -1], [1, -2, -1], [-1, -2, 1]], "nearest_image_Å": 12.4}, "run_times": ["a rough start in PBEsol or PBEsol+U, an HSE06 relaxation, and the couplings in HSE06 and then in the three other methods, in VASP (144 atoms): 10,476 s on 16 vCPUs (AMD EPYC)."]}